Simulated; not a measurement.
{"formula": "C13H13N3O", "space_group": "Pc", "property": "band gap", "method": {"name": "HSE06, without phonons or spin–orbit coupling, but for the values that name the coupling", "program": "dft", "known_error": ""}, "notes": ["Coordinates of k are in the reciprocal axes of the conventional cell."], "values": {"band_gap_eV": 3.94, "gap_type": "direct", "valence_top_at": "zone-boundary point k = (0.5, 0.5, 0)", "conduction_bottom_at": "zone-boundary point k = (0.5, 0.5, 0)", "least_direct_gap_eV": 3.94, "band_gap_with_spin_orbit_eV": 3.94}, "structure": {"cell": {"a": 6.465, "b": 7.986, "c": 12.309, "beta": 120.84}, "sites": [["C", "2a", 0, 0.0177, 0], ["C", "2a", 0.007, 0.476, 0.5282], ["C", "2a", 0.0101, 0.4129, 0.4233], ["C", "2a", 0.209, 0.3302, 0.4342], ["C", "2a", 0.2123, 0.4518, 0.6469], ["C", "2a", 0.2258, 0.9121, 0.5829], ["C", "2a", 0.2522, 0.1725, 0.9043], ["C", "2a", 0.3527, 0.1651, 0.0346], ["C", "2a", 0.4132, 0.3065, 0.554], ["C", "2a", 0.4118, 0.3683, 0.66], ["C", "2a", 0.6681, 0.1489, 0.4914], ["C", "2a", 0.7917, 0.433, 0.0141], ["C", "2a", 0.9101, 0.0334, 0.8699], ["H", "2a", 0.2055, 0.2796, 0.3519], ["H", "2a", 0.2163, 0.5013, 0.2308], ["H", "2a", 0.2999, 0.0822, 0.1844], ["H", "2a", 0.3454, 0.2312, 0.8621], ["H", "2a", 0.5274, 0.2205, 0.0975], ["H", "2a", 0.5688, 0.3485, 0.7533], ["H", "2a", 0.6238, 0.4929, 0.9436], ["H", "2a", 0.7517, 0.2077, 0.6693], ["H", "2a", 0.7351, 0.0167, 0.302], ["H", "2a", 0.7876, 0.3031, 0.9848], ["H", "2a", 0.7945, 0.4307, 0.1035], ["H", "2a", 0.8503, 0.426, 0.33], ["H", "2a", 0.9674, 0.0614, 0.6496], ["O", "2a", 0.5409, 0.1615, 0.3762], ["N", "2a", 0.0347, 0.1089, 0.8244], ["N", "2a", 0.6196, 0.2211, 0.5768], ["N", "2a", 0.8799, 0.0587, 0.5527]], "relaxed_in": "r²SCAN+rVV10", "starting_structure": "a measured one from the Crystallography Open Database"}, "ground_state": {"method": "r²SCAN+rVV10", "program": "dft", "energy_above_hull_meV_per_atom": 159, "band_gap_eV": 3.13, "magnetic_order": "none"}, "notes_on_the_results": {"notes": ["Spin–orbit coupling doesn't change the gap in r²SCAN on this structure, and so is taken not to change HSE06's.", "The remaining notes are on the crystal's structure and ground state.", "Its volume ends 6% smaller than in the measured structure from which it began. The calculation leaves out thermal and zero-point expansion."]}, "run_times": {"this_property": ["HSE06 single point with band energies (60 atoms, 12 k-points, bands at 8 k-points): 79 s on 16 vCPUs (Intel Xeon).", "r²SCAN single point, 2 runs (60 atoms): 21 s (24 k-points) and 27 s (72 k-points) on 16 vCPUs (Intel Xeon).", "r²SCAN single point with band energies, 2 runs (60 atoms, 24 k-points): 29 s (bands at 43 k-points) and 31 s (bands at 55 k-points) on 16 vCPUs (Intel Xeon).", "r²SCAN+SOC single point with band energies (60 atoms, 24 k-points, with a search for the band edges over many further k-points): 90 s on 16 vCPUs (AMD EPYC).", "Together these used 74 vCPU-minutes.", "Of these, the runs added for a study of the band edges with spin–orbit coupling (methods run: r²SCAN, r²SCAN+SOC) used 53 vCPU-minutes.", "A calculation may also rest on runs that weren't added for it."]}}